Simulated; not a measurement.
{"formula": "Rb4Al2S5", "space_group": "Pna2_1", "property": "orbital make-up of the electronic states", "method": {"name": "r²SCAN+rVV10, with Löwdin's projections of the states", "program": "our DFT code", "known_error": "In our tests on 61 crystals, our DFT code and VASP agreed within 0.05 eV on a centre and 1 point on a share nine times in ten, but another choice of orbitals often changes a share by 10 to 60% of itself, and typically moves a centre by 0.1 eV, or by 0.3 for an early metal's d and 0.7 for a metal's p."}, "notes": ["Our DFT code projects the states on free atoms' orbitals, made orthogonal by Löwdin's method, and our own script averages over energy, so counts and shares are approximate.", "A shell's centre is the mean energy of the middle 80% of its filled states, over all its element's atoms, and its marks are the means around their 10% and 90% points. Its count includes its share of the bonds, so a formally empty shell has one too.", "Energies are from the valence-band top, and states are counted down to −17 eV. A shell may have gaps between its marks, so its centre is a mean and needn't be a level. Weight in a distant band can pull a mark far out, and the centre too.", "The shares of the highest filled and the lowest empty state are means over any states that are degenerate with them. Those within 0.3 eV can differ, since a flatter band nearby can outweigh that state.", "These states are calculated without spin–orbit coupling, which would split Rb 4p.", "The remaining notes are on the crystal's structure and ground state.", "The gap in r²SCAN+rVV10 is typically 20 to 30% too narrow, by our tests."], "caution": "Some of these results are doubtful; see the notes after them.", "values": {"filled_shells": {"Rb 4p": {"electrons_per_atom": 6.0, "centre_eV": -10.14, "lower_mark_eV": -10.6, "upper_mark_eV": -9.8}, "Al 3p": {"electrons_per_atom": 1.7, "centre_eV": null, "lower_mark_eV": null, "upper_mark_eV": -1.5}, "S 3p": {"electrons_per_atom": 5.1, "centre_eV": -1.31, "lower_mark_eV": -3.6, "upper_mark_eV": -0.2}}, "shares_within_0.3_eV_of_the_valence_band_top_percent": {"S 3p": 96, "Al 3p": 1, "the rest": 4}, "shares_within_0.3_eV_of_the_conduction_band_bottom_percent": {"S 3p": 4, "Al 3p": 1, "the rest": 95}, "shares_of_the_highest_filled_state_percent": {"S 3p": 97, "the rest": 2}, "shares_of_the_lowest_empty_state_percent": {"S 3p": 1, "Al 3p": 1, "the rest": 98}}, "structure": {"cell": {"a": 11.454, "b": 11.455, "c": 9.58}, "sites": [["Rb", "4a", 0.0177, 0.1087, 0], ["Rb", "4a", 0.0533, 0.5779, 0.4778], ["Rb", "4a", 0.2428, 0.3895, 0.739], ["Rb", "4a", 0.2462, 0.0751, 0.6318], ["Al", "4a", 0.0403, 0.7809, 0.9467], ["Al", "4a", 0.2502, 0.7368, 0.7646], ["S", "4a", 0.0081, 0.7467, 0.1702], ["S", "4a", 0.0887, 0.6245, 0.8143], ["S", "4a", 0.102, 0.1177, 0.3364], ["S", "4a", 0.2088, 0.8894, 0.908], ["S", "4a", 0.2366, 0.2869, 0.0437]], "relaxed_in": "r²SCAN+rVV10", "starting_structure": "a calculated one from the Materials Project"}, "ground_state": {"method": "r²SCAN+rVV10", "program": "our DFT code", "energy_above_hull_meV_per_atom": 0, "magnetic_order": "none"}, "notes_on_the_results": {"notes": ["Part of Al 3p lies far down, among the s bands, which pull its lower mark down to −11.9 eV, and can pull its centre too, which comes out at −5.75 eV, so neither is given as a value.", "The highest energy at which Rb 4p holds most of the states is −9.66 eV, and the next band begins 5.00 eV above that.", "The rest of the states lies in shells that aren't named, such as most elements' outer s, or in no orbital, as between the atoms. At the conduction-band bottom it is so large that the named shells are a poor description. Most metals' empty p shells aren't projected on, so their neighbours' counts and shares take in part of that weight."]}, "run_times": {"this_property": ["Our DFT code, r²SCAN+rVV10 single point with density of states (44 atoms, 3×3×3 k-mesh, 150-point k-mesh for the density of states): 5.1 min on 16 vCPUs (AMD EPYC)."]}}